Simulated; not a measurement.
{"formula": "Cs4CrS4", "space_group": "P4_2/nmc", "property": "electric field gradients and quadrupole couplings", "method": {"name": "r²SCAN+rVV10", "program": "dft", "known_error": "In our tests on 74 crystals, none a known magnet or with a U, 83 quadrupole couplings lay typically 10% from the measured ones, but small ones can be far off, and in four salts with nearly degenerate d orbitals Fe's Mössbauer splittings were mostly 1.6 to 3 times too large."}, "notes": ["The gradients are for atoms at rest. Vzz is the tensor's principal value of largest size. A coupling is the size of eQVzz/h, for the isotope's tabulated quadrupole moment Q (Stone, IAEA, INDC(NDS)-0833, 2021).", "The gradients are those of the magnetic state, whose order, uneven filling of the orbitals or slight distortion can give a site a gradient or an asymmetry that the structure's symmetry forbids. Where it makes a site's atoms differ, the largest is given. An NQR line leaves out the hyperfine field of that order, which would split it.", "The remaining notes are on the crystal's structure and ground state.", "Without a U, the gap in r²SCAN+rVV10 of a compound with moments on an open d shell can be several times too narrow.", "r²SCAN+rVV10 can choose the wrong magnetic order, or give one to a crystal that really has none."], "caution": "The crystal's structure or ground state is in some doubt; see the notes after the results.", "structure": {"origin_choice": 2, "cell": {"a": 9.44, "c": 7.169}, "sites": [["Cs", "8g", 0.25, 0.0335, 0.6062], ["Cr", "2a", 0.75, 0.25, 0.75], ["S", "8g", 0.25, 0.5566, 0.08]], "relaxed_in": "r²SCAN+rVV10", "starting_structure": "a calculated one from the Alexandria database"}, "values": {"sites": {"Cs": {"Vzz_1e21_V_per_m2": 6.16, "asymmetry": 0.5, "isotope": "133Cs", "quadrupole_coupling_size_MHz": 0.511, "highest_NQR_line_MHz": 0.107}, "Cr": {"Vzz_1e21_V_per_m2": 1.2, "asymmetry": 0.0, "isotope": "53Cr", "quadrupole_coupling_size_MHz": 4.34, "highest_NQR_line_MHz": 2.17}, "S": {"Vzz_1e21_V_per_m2": 5.05, "asymmetry": 0.23, "Vzz_axis": "towards a neighbouring Cr", "isotope": "33S", "quadrupole_coupling_size_MHz": 8.47, "highest_NQR_line_MHz": 4.27}}}, "ground_state": {"method": "r²SCAN+rVV10", "program": "dft", "energy_above_hull_meV_per_atom": 0, "magnetic_order": "antiferromagnetic", "kind_of_order_is_decided_in_this_method": false}, "notes_on_the_results": {"notes": ["By Löwdin's projections, S's p orbital along the axis of Vzz holds 1.44 electrons, and the two across it 1.62 each on average. These counts move charge from anions to cations, so they compare only between sites with like neighbours, and to about 0.03 electron. In our tests an imbalance of under 0.2 electron followed the gradient poorly.", "The remaining notes are on the crystal's structure and ground state.", "The magnetic order is undecided, since the lowest states are too close to rank with confidence. The spins lie 7.2 Å or more apart and hardly couple, so they would be paramagnetic at all but the lowest temperatures.", "The gap depends on the order: in r²SCAN+rVV10 and on the same k-points, another state, with a net moment of 2.0 μB per formula unit, has a gap that is 0.12 eV narrower."]}, "run_times": {"this_property": ["r²SCAN+rVV10 single point with electric field gradients (18 atoms, 72 k-points, spin-polarised): 28 s on 16 vCPUs (AMD EPYC).", "r²SCAN+rVV10 single point (18 atoms, 72 k-points, spin-polarised): 38 s on 16 vCPUs (AMD EPYC).", "Together these used 18 vCPU-minutes."]}}